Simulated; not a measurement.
{"formula": "CaCuScSeS2", "space_group": "Cmcm", "property": "electric field gradients and quadrupole couplings", "method": {"name": "r²SCAN", "program": "dft", "known_error": "In our tests on 74 crystals, 83 quadrupole couplings of various elements lay typically 10% from the measured ones, and within 25% four times in five, though small ones can be far off."}, "notes": ["The gradients are for atoms at rest. Vzz is the tensor's principal value of largest size. A coupling is the size of eQVzz/h, for the isotope's tabulated quadrupole moment Q (Stone, IAEA, INDC(NDS)-0833, 2021).", "The remaining notes are on the crystal's structure and ground state.", "r²SCAN puts Cu's and Ag's filled d levels too high, so such a compound's gap is typically 0.6 to 1.1 eV too narrow, and can close."], "caution": "Some of these results are doubtful; see the notes after them.", "structure": {"cell": {"a": 3.777, "b": 12.76, "c": 10.043}, "sites": [["Ca", "4c", 0, 0.2313, 0.25], ["Cu", "4c", 0, 0.5256, 0.25], ["Sc", "4a", 0, 0, 0], ["Se", "4c", 0, 0.9073, 0.25], ["S", "8f", 0, 0.3691, 0.5677]], "relaxed_in": "r²SCAN", "starting_structure": "a calculated one from the Open Quantum Materials Database"}, "values": {"sites": {"Ca": {"Vzz_1e21_V_per_m2": -1.33, "asymmetry": 0.98, "isotope": "43Ca", "quadrupole_coupling_size_MHz": 1.31, "highest_NQR_line_MHz": 0.252}, "Cu": {"Vzz_1e21_V_per_m2": 2.23, "asymmetry": 0.41, "Vzz_axis": "along a", "isotope": "63Cu", "quadrupole_coupling_size_MHz": 11.9, "highest_NQR_line_MHz": 6.11}, "Sc": {"Vzz_1e21_V_per_m2": 1.56, "asymmetry": 0.29, "isotope": "45Sc", "quadrupole_coupling_size_MHz": 8.3, "highest_NQR_line_MHz": 1.76}, "Se": {"Vzz_1e21_V_per_m2": -4.18, "asymmetry": 0.8}, "S": {"Vzz_1e21_V_per_m2": 3.09, "asymmetry": 0.42, "isotope": "33S", "quadrupole_coupling_size_MHz": 5.18, "highest_NQR_line_MHz": 2.67}}}, "ground_state": {"method": "r²SCAN", "program": "dft", "energy_above_hull_meV_per_atom": 33, "magnetic_order": "none"}, "notes_on_the_results": {"notes": ["By Löwdin's projections, Cu's d orbitals hold 9.76 electrons, and dxy + dx²−y² − (dxz + dyz)/2 − dz² is −0.02, with z along the axis of Vzz. These counts move charge from anions to cations, so they compare only between sites with like neighbours, and to about 0.03 electron. A positive imbalance makes Vzz more positive, but uneven p orbitals, which aren't counted, often outweigh it.", "Where the asymmetry is near 1, Vzz's sign and axis say little."]}, "run_times": {"this_property": ["r²SCAN single point with electric field gradients (12 atoms, 160 k-points): 19 s on 4 vCPUs (AMD EPYC).", "r²SCAN single point (12 atoms, 160 k-points): 23 s on 4 vCPUs (AMD EPYC).", "Together these used 2.8 vCPU-minutes."]}}